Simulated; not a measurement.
{"formula": "V2AlC", "space_group": "P6_3/mmc", "property": "a first look at the phonon spectrum and its stability", "method": {"name": "harmonic phonons in a learned potential, starting from the crystal as relaxed in r²SCAN", "program": "the learned potential PET-OMat", "settings": {"potential": "PET-OMat"}, "run_in": "PET-OMat", "by_quantity": ["standard entropy: PET-OMat, harmonic, on a structure that the potential relaxed and DFT didn't, at 298 K", "heat capacity: PET-OMat, harmonic, at constant volume, on a structure that the potential relaxed and DFT didn't, at 298 K", "highest phonon at Γ without LO–TO splitting: PET-OMat, harmonic, on a structure that the potential relaxed and DFT didn't"], "in_general": "The potential, and not DFT, relaxes the crystal. Force constants come from moving each atom in a supercell. A potential has no electric fields or spins, so the LO–TO splitting is missing. In PET-MAD, 14 of 217 non-magnetic crystals known at room temperature have imaginary modes, and nine in ten of the stable ones' entropies lie within 8% of measured ones (CRC Handbook; Robie and Hemingway, 1995). The potential gives the forces, and no DFT is run. Our own scripts relax the crystal, and find the force constants and frequencies at the calculated wavevectors. phonopy interpolates, and the scripts sum over its modes."}, "notes": ["Dispersion: every mode's frequency in cm⁻¹ along three lines from Γ, in the reciprocal axes of the conventional cell, up to the wave that doubles the primitive cell. A point with * is interpolated."], "structure": {"cell": {"a": 2.885, "c": 13.116}, "sites": [["V", "4f", "1/3", "2/3", 0.5856], ["Al", "2c", "1/3", "2/3", 0.25], ["C", "2a", 0, 0, 0]], "relaxed_in": "r²SCAN", "starting_structure": "a calculated one from the Materials Project"}, "values": {"has_no_imaginary_phonon_by_a_learned_potential": true, "lowest_optical_phonon_at_Γ_(negative_if_imaginary)_by_a_learned_potential_in_cm⁻¹": 103, "highest_phonon_at_Γ_without_the_LO_shift_by_a_learned_potential_in_cm⁻¹": 683, "lowest_phonon_among_the_waves_that_double_the_cell_(negative_if_imaginary)_by_a_learned_potential_in_cm⁻¹": 64, "most_imaginary_phonon_(negative_or_0_if_there_is_none)_by_a_learned_potential_in_cm⁻¹": 0, "top_of_the_phonon_spectrum_by_a_learned_potential_in_cm⁻¹": 729, "mean_phonon_frequency_by_a_learned_potential_in_cm⁻¹": 366, "ratio_of_the_lowest_phonon_gap's_upper_edge_to_its_lower_(1_if_there_is_no_gap)_by_a_learned_potential": 1.67, "zero-point_energy_by_a_learned_potential_in_meV_per_atom": 68.1, "vibrational_entropy_at_298_K_by_a_learned_potential_in_J/(K·mol_of_atoms)": 17.3, "harmonic_heat_capacity_at_298_K_by_a_learned_potential_in_J/(K·mol_of_atoms)": 19.0}, "notes_on_the_results": {"notes": ["Harmonic phonons in the learned potential PET-OMat, which learned PBE, from moving each atom in a supercell at least 11 Å across. The potential itself relaxed the crystal, to 12.02 Å³ per atom, and every value here is for that structure, which DFT didn't relax.", "Stability: no mode is imaginary at the wavevectors that were calculated, and the interpolation finds none between them, though it can miss a weak instability to a uniform strain.", "At Γ the optical modes are at 103 (×2), 152, 158 (×2), 195 (×2), 249, 254 (×2), 260 (×2), 318, 345, 375, 640, 642, 683 (×2) and 683 (×2) cm⁻¹. The whole spectrum's top is 729 cm⁻¹.", "On the zone's boundary, where a wave doubles the cell, the lowest mode at each point is 64 cm⁻¹ at A, 195 cm⁻¹ at M and 197 cm⁻¹ at L. The softest has 75% of its kinetic energy on V and 16% on Al, and moves the atoms mostly perpendicular to c.", "Branches, with each element's share of their kinetic energy: 18 from 0 to 375 cm⁻¹ (64% V, 33% Al); 2 from 625 to 645 cm⁻¹ (88% C, 12% V); 4 from 683 to 729 cm⁻¹ (93% C). The widest gap between them spans 250 cm⁻¹. The lowest gap runs from 375 to 625 cm⁻¹, and the frequency of its upper edge is 1.67 times that of its lower edge.", "The mean frequency is 366 cm⁻¹. By element it is 282 for V, 261 for Al and 641 for C. At 298 K the root-mean-square displacement along one axis, averaged over all directions, is 0.055 Å for V, 0.074 Å for Al and 0.062 Å for C.", "The zero-point energy is 68.1 meV per atom, and the vibrational free energy, with it, is 46 meV per atom at 298 K, −33 at 600 K and −194 at 1000 K. At 298 K the entropy is 17.3 and the heat capacity at constant volume 19.0 J/(K·mol of atoms), which is 76% of 3R. These leave out anharmonicity, thermal expansion and any part of the electrons or spins.", "Along (ζ, 0, 0), ζ = 0: 0 (×3), 103 (×2), 152, 158 (×2), 195 (×2), 249, 254 (×2), 260 (×2), 318, 345, 375, 640, 642, 683 (×2), 683 (×2); ζ = 1/8*: 82, 86, 127, 130, 132, 142, 166, 201, 210, 217, 250, 259, 264, 269, 270, 321, 347, 371, 643, 644, 684, 684, 686, 687; ζ = 1/4: 145, 146, 157, 184, 184, 207, 219, 233, 248, 251, 266, 271, 274, 288, 306, 332, 356, 359, 643, 644, 685, 686, 700, 700; ζ = 3/8*: 182, 191, 198, 199, 227, 245, 256, 257, 265, 266, 272, 292, 311, 323, 327, 331, 359, 364, 633, 634, 687, 689, 719, 719; ζ = 1/2: 195, 201, 210, 218, 250, 256, 257, 262, 265, 278, 289, 295, 313, 322, 335, 353, 358, 368, 627, 627, 689, 690, 729, 729.", "Along (ζ, ζ, 0), ζ = 0: as above; ζ = 1/6*: 144, 174, 188, 199, 207, 216, 232, 245, 250, 257, 275, 281, 284, 290, 314, 333, 353, 358, 641, 642, 688 (×2), 704, 704; ζ = 1/4: 191, 223, 224, 240, 247, 252, 264, 272, 276, 278, 288, 300, 318, 318, 324, 338, 343, 356, 629, 631, 698, 699, 718, 720; ζ = 1/3*: 228 (×2), 249, 250, 251 (×2), 281 (×2), 290 (×2), 296, 297, 331 (×2), 334, 335 (×2), 338, 625, 627, 713 (×2), 714 (×2); ζ = 1/2: 195, 201, 210, 218, 250, 256, 257, 262, 265, 278, 289, 295, 313, 322, 335, 353, 358, 368, 627, 627, 689, 690, 729, 729.", "Along (0, 0, ζ), ζ = 0: as above; ζ = 1/8*: 17 (×2), 25, 100 (×2), 147, 160 (×2), 194 (×2), 252, 254 (×2), 260 (×2), 314, 348, 375, 640, 642, 683 (×2), 683 (×2); ζ = 1/4*: 33 (×2), 50, 91 (×2), 135, 166 (×2), 191 (×2), 255 (×2), 260 (×2), 261, 306, 353, 373, 641, 642, 683 (×2), 683 (×2); ζ = 3/8*: 49 (×2), 74, 78 (×2), 117, 173 (×2), 186 (×2), 256 (×2), 259 (×2), 272, 296, 359, 369, 641, 642, 683 (×2), 683 (×2); ζ = 1/2: 64 (×4), 96 (×2), 180 (×4), 258 (×4), 284 (×2), 365 (×2), 641 (×2), 683 (×4)."]}, "run_times": {"this_calculation": ["The learned potential PET-OMat, relaxation, and finite-displacement phonons in a supercell (256 atoms, 48 displacements): 52 s on 4 vCPUs (AMD EPYC).", "phonopy, phonon spectrum and thermal properties from given force constants (8 atoms): 2 s on 4 vCPUs (AMD EPYC).", "phonopy, phonon dispersion from given force constants (8 atoms): 2 s on 4 vCPUs (AMD EPYC).", "Together these used 3.7 vCPU-minutes."]}}